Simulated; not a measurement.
{"step": "CH3CCHC* → CH2CCHC* + H*", "face": "Ru(10-15)", "about": "Part of a network of reactions for the thermal atomic layer deposition of Ru on itself. The slab was cut from the crystal at rev-vdW-DF2's lattice (a = 2.711, c = 4.276 Å), and is 7.2 Å thick, with its lowest 50% of atoms held. It has narrow (0001) terraces, between steps of both close-packed sorts. In rev-vdW-DF2's tests of this slab with Cl, CO and an adatom, a finer k-mesh than the energies' moved an energy of adsorption by up to 0.01 eV (0.6%), a wider cell (where the site was the same) by 0.01 eV (0.6%), and more held layers by 0.13 eV (7.0%), where the percentages are of those energies' mean size.", "method": "Plane-wave PAW DFT in our DFT code. rev-vdW-DF2 made the structures and vibrations, from starts that learned potentials proposed, and r²SCAN+rVV10, optB88-vdW and RPBE are single points on those structures. optB88-vdW is close kin to rev-vdW-DF2, so their agreement shows little, and RPBE has no dispersion, so it binds large fragments too weakly. A star marks what is adsorbed. Each fragment is alone in its cell on a clean face, where a film that grows is crowded and rough. Energies are electronic, with no zero-point energy unless they say so. The slab is Ru80, with its lowest 40 atoms held, in a cell of 1.35 nm² by 25 Å, with a dipole correction. Its k-mesh is 2×2 shifted for structures and 3×3 for energies, which are extrapolated from a Gaussian smearing of 0.2 eV. Each energy had a search for lower electronic states. rev-vdW-DF2's also tested for a magnet, and the other methods have spin only where it found one. Wavenumbers are with the slab held still, so by the reduced mass the stretch of a bond to one of its atoms is too low, by up to about half where that atom is much the lighter. Reactants and products are each at their lowest found, and apart, from runs that aren't among those timed here. Atoms count as bonded within 1.22 times the sum of their covalent radii plus 0.1 Å, and hollows of different stacking aren't told apart.", "search": "The learned potential PET-MAD began 18 scans and 40 guesses with the bonds half made, and refined the lowest, which it also tried at 24 other places. Another learned potential climbed from 32 copies of the lowest tops. DFT tried 3 of the lowest paths, and a lower one may exist. Moves between sites and conformers are taken to be faster than the step. One calculator jumped between all these structures, which is the likely cause of any warning on its trajectory's energy.", "known_errors": ["Against 15 barriers of small molecules on Ru, Rh, Ir and NiAl, derived from measurements (three are those of functionals that match molecular beams, one of them RPBE), the mean absolute error was 0.41 eV (46% of the mean size) in rev-vdW-DF2, 0.50 (55%) in r²SCAN+rVV10, 0.35 (39%) in optB88-vdW and 0.16 (18%) in RPBE. On average rev-vdW-DF2 put the 7 from the gas 0.56 eV (77%) too low, the 5 splittings on the surface 0.29 eV (31%) too low and the 3 recombinations 0.28 eV (22%) too high. In rev-vdW-DF2, 29 differences between them of over 0.2 eV (0.87 on average) were 58% off, and 86% had the right sign. So rev-vdW-DF2 missed our pass mark (0.2 eV and 25%, with differences under 50% off and 85% right in sign). RPBE met it. Trends between faces are barely tested. No measured case had a halogen, a precursor or a large ligand, or was on Mo or a silicide.", "A random 162 steps were searched again on PET-MAD alone, about three times as hard and from another seed. In rev-vdW-DF2 its top was over 0.1 eV lower (about 14% of a typical barrier) in 24, and that much higher in 11. Only 10 of the lower ones were converged saddles that lead to the products, and those were at most 0.5 eV lower.", "As a test of the program alone, VASP made r²SCAN+rVV10 single points on the same structures for 1099 steps of smaller fragments without spin. Its barriers differed from our DFT code's by a mean 0.004 eV (0.6% of their mean size), and by at most 0.03."], "outcome": "The top is a saddle that was converged on DFT's forces, with a negative curvature along its mode. DFT relaxations from its two sides gave the structures before and after it. Those could stop at 0.05 eV/Å, so either may be a shelf and no true minimum.", "top_above_the_reactants_eV": {"rev-vdW-DF2": 0.46, "r²SCAN+rVV10": 0.4, "optB88-vdW": 0.55, "RPBE": 0.67, "range": "0.27 eV, 52% of their mean size (0.15 eV without RPBE)"}, "reaction_energy_eV": {"rev-vdW-DF2": -0.13, "r²SCAN+rVV10": -0.23, "optB88-vdW": -0.08, "RPBE": 0.05, "range": "0.28 eV, 229% of their mean size (0.15 eV without RPBE)", "signs": "differ, but only by RPBE's"}, "rates": {"about": "By transition-state theory, at kT/h over the highest in free energy of the top and the two sides, with no tunnelling, diffusion or count of equivalent paths. Where two fragments meet, a constant is per site, and is to be multiplied by both coverages. The adsorbate's atoms vibrate harmonically on a rigid slab, with imaginary modes and those under 50 cm⁻¹ raised to that, which understates the entropy of what is loosely bound.", "°C": [200, 300, 400], "forward": {"rev-vdW-DF2_zero_point_change_to_the_top_eV": -0.12, "rev-vdW-DF2_prefactor_over_the_top_at_300_°C_per_s": "1.7e+12", "log10_rate_constant_per_s": {"rev-vdW-DF2": [8.6, 9.3, 9.7], "r²SCAN+rVV10": [9.3, 9.8, 10.2], "optB88-vdW": [7.6, 8.5, 9.1], "RPBE": [6.4, 7.4, 8.2], "range": [2.9, 2.4, 2.0], "range_without_RPBE": [1.7, 1.3, 1.1]}}, "backward": {"rev-vdW-DF2_zero_point_change_to_the_top_eV": 0.0, "rev-vdW-DF2_prefactor_over_the_top_at_300_°C_per_s": "8.1e+12", "log10_rate_constant_per_s": {"rev-vdW-DF2": [6.6, 7.7, 8.5], "r²SCAN+rVV10": [6.2, 7.4, 8.2], "optB88-vdW": [6.2, 7.4, 8.2], "RPBE": [6.2, 7.4, 8.3], "range": [0.4, 0.3, 0.3], "range_without_RPBE": [0.4, 0.3, 0.3]}}}, "in_rev-vdW-DF2": {"apart": {"CH3CCHC*": "C to 3 Ru; C to 1 Ru; C to 2 Ru", "CH2CCHC*": "C to 3 Ru; C to 1 Ru (×2); C to 2 Ru", "H*": "H to 2 Ru"}, "along_the_path": {"before": {"eV_against_the_top_on_the_structures_mesh": -0.44, "parting_C5–H7_Å": 1.1, "bonded": "C to 3 Ru; C to 1 Ru; C to 2 Ru"}, "top": {"eV_against_the_top_on_the_structures_mesh": 0.0, "parting_C5–H7_Å": 1.65, "bonded": "C to 3 Ru; C to 1 Ru (×2); C to 2 Ru; H to 1 Ru"}, "after": {"eV_against_the_top_on_the_structures_mesh": -0.49, "parting_C5–H7_Å": 2.7, "bonded": "C to 3 Ru; C to 1 Ru (×2); C to 2 Ru; H to 3 Ru"}}, "at_the_top": {"bonds_to_the_slab_Å": {"C1–Ru(s)": [1.97, 2.02, 2.08], "C2–Ru(s)": [2.46], "C4–Ru(s)": [2.06, 2.11], "C5–Ru(s)": [2.27], "H7–Ru(s)": [1.68]}, "own_bonds_Å": {"C1–C2": 1.42, "C2–H3": 1.1, "C2–C4": 1.44, "C4–C5": 1.44, "C5–H6": 1.09, "C5–H8": 1.1}, "bader_charge_e": -0.85, "bader_charges_e": {"C1": -0.49, "C2": -0.08, "H3": 0.05, "C4": -0.28, "C5": -0.09, "H6": 0.06, "H7": -0.06, "H8": 0.04}, "work_function_eV": {"clean": 4.87, "with_it": 4.56}, "d_band_centre_of_the_bonded_atoms_when_clean_eV": -1.45, "largest_move_of_a_slab_atom_Å": 0.16, "wavenumbers_cm-1": "822i 191 229 251 310 347 378 431 487 580 662 808 866 952 1039 1118 1173 1219 1327 1424 1802 2980 2985 3087", "structure_Å": "C1 0.00 0.00 -0.04; C2 0.84 -0.46 1.02; H3 0.47 -1.24 1.70; C4 2.07 0.24 1.32; C5 3.03 -0.44 2.15; H6 3.89 0.12 2.52; H7 4.03 -1.39 1.24; H8 2.66 -1.21 2.84; Ru(s) 0.62 -1.38 -1.47; Ru(s) 0.34 1.41 -1.45; Ru(s) -1.86 -0.24 -0.65; Ru(s) 2.97 -1.12 -0.02; Ru(s) 2.68 1.61 -0.10"}}, "run_times": ["a search for a fragment's poses with the learned potential PET-MAD (88 atoms): 604 s on 16 vCPUs (AMD EPYC).", "a search for a step's saddles with the learned potential PET-MAD (88 atoms): 379 s on 16 vCPUs (AMD EPYC).", "rev-vdW-DF2 search for a saddle and its ends in our DFT code, with the learned potential PET-MAD choosing the steps (88 atoms): 3,568 s on 16 vCPUs (Intel Xeon).", "rev-vdW-DF2 relaxation of a slab in our DFT code (80 atoms): 45 s on 16 vCPUs (AMD EPYC).", "rev-vdW-DF2 single point on a slab in our DFT code, with a search for lower electronic states, 3 runs (80 to 88 atoms): 31 to 495 s each on 16 vCPUs (AMD EPYC).", "r²SCAN+rVV10 single point on a slab in our DFT code, with a search for lower electronic states, 2 runs (80 to 88 atoms): 170 to 247 s each on 16 vCPUs (AMD EPYC).", "optB88-vdW single point on a slab in our DFT code, with a search for lower electronic states, 2 runs (80 to 88 atoms): 45 to 60 s each on 16 vCPUs (AMD EPYC).", "RPBE single point on a slab in our DFT code, with a search for lower electronic states, 2 runs (80 to 88 atoms): 39 to 170 s each on 16 vCPUs (AMD EPYC, Intel Xeon).", "searches for saddles and their ends with a learned potential, and not DFT (88 atoms): 37 s on one shared H100.", "rev-vdW-DF2 force constants of an adsorbate by finite differences in our DFT code, 2 runs (88 atoms): 453 to 531 s each on 16 vCPUs (AMD EPYC)."]}